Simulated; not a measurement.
{"formula": "Cs2RbK3H6", "space_group": "C2/m", "property": "orbital make-up of the electronic states", "method": {"name": "r²SCAN+rVV10, with Löwdin's projections of the states", "program": "our DFT code", "known_error": "In our tests on 61 crystals, our DFT code and VASP agreed within 0.05 eV on a centre and 1 point on a share nine times in ten, but another choice of orbitals often changes a share by 10 to 60% of itself, and typically moves a centre by 0.1 eV, or by 0.3 for an early metal's d and 0.7 for a metal's p."}, "notes": ["Our DFT code projects the states on free atoms' orbitals, made orthogonal by Löwdin's method, and our own script averages over energy, so counts and shares are approximate.", "A shell's centre is the mean energy of the middle 80% of its filled states, over all its element's atoms, and its marks are the means around their 10% and 90% points. Its count includes its share of the bonds, so a formally empty shell has one too.", "Energies are from the valence-band top, and states are counted down to −12 eV, or −17 for Cs 5p, Rb 4p and K 3p. A shell may have gaps between its marks, so its centre is a mean and needn't be a level. Weight in a distant band can pull a mark far out, and the centre too.", "The shares of the highest filled and the lowest empty state are means over any states that are degenerate with them. Those within 0.3 eV can differ, since a flatter band nearby can outweigh that state.", "The empty d shell of Cs isn't projected on, so the other atoms' shares take in part of that weight.", "These states are calculated without spin–orbit coupling, which would split Cs 5p and Rb 4p.", "The remaining notes are on the crystal's structure and ground state.", "The gap in r²SCAN+rVV10 is typically 20 to 30% too narrow, by our tests."], "caution": "Some of these results are doubtful; see the notes after them.", "structure": {"cell": {"a": 18.277, "b": 4.14, "c": 8.404, "beta": 104.25}, "sites": [["Cs", "4i", 0.332, 0, 0.6661], ["Rb", "2a", 0, 0, 0], ["K", "2c", 0, 0, 0.5], ["K", "4i", 0.3351, 0, 0.164], ["H", "4i", 0.1583, 0, 0.6013], ["H", "4i", 0.1688, 0, 0.0656], ["H", "4i", 0.4951, 0, 0.2529]], "relaxed_in": "r²SCAN+rVV10", "starting_structure": "a calculated one from the Alexandria database"}, "values": {"filled_shells": {"Cs 5p": {"electrons_per_atom": 6.0, "centre_eV": -8.31, "lower_mark_eV": -8.8, "upper_mark_eV": -8.0}, "Rb 4p": {"electrons_per_atom": 6.0, "centre_eV": -10.75, "lower_mark_eV": -10.9, "upper_mark_eV": -10.6}, "K 3p": {"electrons_per_atom": 6.0, "centre_eV": -13.15, "lower_mark_eV": -13.3, "upper_mark_eV": -13.0}, "H 1s": {"electrons_per_atom": 1.6, "centre_eV": -0.58, "lower_mark_eV": -1.1, "upper_mark_eV": -0.2}}, "shares_within_0.3_eV_of_the_valence_band_top_percent": {"H 1s": 89, "the rest": 11}, "shares_within_0.3_eV_of_the_conduction_band_bottom_percent": {"H 1s": 3, "the rest": 97}, "shares_of_the_highest_filled_state_percent": {"H 1s": 93, "the rest": 7}, "shares_of_the_lowest_empty_state_percent": {"the rest": 100}}, "ground_state": {"method": "r²SCAN+rVV10", "program": "our DFT code", "energy_above_hull_meV_per_atom": 17, "magnetic_order": "none"}, "notes_on_the_results": {"notes": ["The highest energy at which Cs 5p holds most of the states is −7.84 eV, and the next band begins 5.90 eV above that. The highest energy at which Rb 4p holds most of the states is −10.59 eV, and the next band begins 1.70 eV above that. The highest energy at which K 3p holds most of the states is −12.99 eV, and the next band begins 2.05 eV above that.", "The rest of the states lies in shells that aren't named, such as most elements' outer s, or in no orbital, as between the atoms. At the conduction-band bottom it is so large that the named shells are a poor description. Most metals' empty p shells aren't projected on, so their neighbours' counts and shares take in part of that weight."]}, "run_times": {"this_property": ["Our DFT code, r²SCAN+rVV10 single point with density of states (12 atoms, 108 k-points, 1,372-point k-mesh for the density of states): 21 s on 16 vCPUs (AMD EPYC)."]}}